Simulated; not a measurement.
{"series": "The ions of HfCl(NH2)ₙ, in the gas", "what_changes": "the number of NH2 ligands, n", "about": "These values are gathered from the members' own records, and the series may have further members that aren't given here. A pair of members is compared in the methods that have both. The methods disagree on it if two put it in opposite orders, each by more than any stated margin, and it's otherwise too close to tell if one is within that margin. Signs are counted likewise. A percentage is null where the mean size is within the margin. Agreement between methods doesn't show that they're right.", "quantities": [{"quantity": "the vertical ionisation energy, in eV", "methods_and_checks": ["Single points in PySCF, in a triple-zeta basis with diffuse functions (quadruple zeta for CCSD(T)), on ωB97X-D3(BJ) structures, with a shared spin–orbit shift and, unless the value is vertical, zero-point energy. A member may never have been made. The check that follows covers only the members that are marked as within it. On 24 measured vertical ionisation energies of transition metals' compounds (d⁰ and d¹⁰ halides and oxides, metallocenes and two carbonyls), ωB97M-V is off by a mean of 0.22 eV (2.3%), which passes the limit of 5% that was set beforehand, as do its trends."], "members": [{"member": "HfCl", "note": "The spin–orbit shift, which is only rough for a transition metal's ions, is 0.11 eV for this value. In ωB97M-V, HfCl⁺ at the neutral's structure is a mixture of spins (⟨S²⟩ is 0.46, against 0.00 for a pure singlet), and no energy is corrected for that. Its own record has more doubts.", "ωB97M-V": 7.12, "PBE0-D3(BJ)": 7.05, "r²SCAN-D4": 6.94, "B2GP-PLYP-D3(BJ)": 7.09, "CCSD(T)": 7.19}, {"member": "HfCl(NH2)", "ωB97M-V": 7.39, "PBE0-D3(BJ)": 7.2, "r²SCAN-D4": 7.24, "B2GP-PLYP-D3(BJ)": 7.24, "CCSD(T)": 7.42}, {"member": "HfCl(NH2)2", "ωB97M-V": 6.6, "PBE0-D3(BJ)": 6.64, "r²SCAN-D4": 6.7, "B2GP-PLYP-D3(BJ)": 6.58, "CCSD(T)": 6.61}, {"member": "HfCl(NH2)3", "ωB97M-V": 9.66, "PBE0-D3(BJ)": 9.15, "r²SCAN-D4": 8.85, "B2GP-PLYP-D3(BJ)": 9.46, "CCSD(T)": 9.7}], "agreement": {"margin": 0.05, "all methods": {"on_each_member's_sign": {"agree": 4, "disagree": 0}, "on_each_pair's_order": {"agree": 6, "disagree": 0}}, "PBE0-D3(BJ) against ωB97M-V": {"on_each_member's_sign": {"agree": 4, "disagree": 0}, "on_each_pair's_order": {"agree": 6, "disagree": 0}, "mean_difference": -0.182, "mean_absolute_difference_as_percent_of_the_mean_size": 2.6, "mean_absolute_difference_in_changes_between_members_as_percent_of_their_mean_size": 18.7}, "r²SCAN-D4 against ωB97M-V": {"on_each_member's_sign": {"agree": 4, "disagree": 0}, "on_each_pair's_order": {"agree": 6, "disagree": 0}, "mean_difference": -0.26, "mean_absolute_difference_as_percent_of_the_mean_size": 4.0, "mean_absolute_difference_in_changes_between_members_as_percent_of_their_mean_size": 29.2}, "B2GP-PLYP-D3(BJ) against ωB97M-V": {"on_each_member's_sign": {"agree": 4, "disagree": 0}, "on_each_pair's_order": {"agree": 6, "disagree": 0}, "mean_difference": -0.1, "mean_absolute_difference_as_percent_of_the_mean_size": 1.3, "mean_absolute_difference_in_changes_between_members_as_percent_of_their_mean_size": 7.0}, "CCSD(T) against ωB97M-V": {"on_each_member's_sign": {"agree": 4, "disagree": 0}, "on_each_pair's_order": {"agree": 6, "disagree": 0}, "mean_difference": 0.0375, "mean_absolute_difference_as_percent_of_the_mean_size": 0.5, "mean_absolute_difference_in_changes_between_members_as_percent_of_their_mean_size": 2.0}}}, {"quantity": "the adiabatic ionisation energy, in eV", "methods_and_checks": ["Single points in PySCF, in a triple-zeta basis with diffuse functions (quadruple zeta for CCSD(T)), on ωB97X-D3(BJ) structures, with a shared spin–orbit shift and, unless the value is vertical, zero-point energy. A member may never have been made. Each ion has the lowest form that any start reached. Other isomers weren't searched for, and may lie lower. The check that follows covers only the members that are marked as within it. On 23 measured adiabatic ionisation energies of transition metals' compounds (small oxides, carbonyls, Cp compounds and three monofluorides), ωB97M-V is off by a mean of 0.22 eV (2.9%), which passes the limit of 5% that was set beforehand, as do its trends."], "members": [{"member": "HfCl", "note": "The spin–orbit shift, which is only rough for a transition metal's ions, is 0.11 eV for this value. In the reference determinant of B2GP-PLYP-D3(BJ), HfCl is a mixture of spins (⟨S²⟩ is 0.90, against 0.75 for a pure doublet), which makes B2GP-PLYP-D3(BJ) less sure. Its own record has more doubts.", "ωB97M-V": 6.98, "PBE0-D3(BJ)": 6.92, "r²SCAN-D4": 6.83, "B2GP-PLYP-D3(BJ)": 6.97, "CCSD(T)": 7.07}, {"member": "HfCl(NH2)", "ωB97M-V": 6.99, "PBE0-D3(BJ)": 6.75, "r²SCAN-D4": 6.69, "B2GP-PLYP-D3(BJ)": 6.87, "CCSD(T)": 7.08}, {"member": "HfCl(NH2)2", "ωB97M-V": 6.42, "PBE0-D3(BJ)": 6.43, "r²SCAN-D4": 6.47, "B2GP-PLYP-D3(BJ)": 6.42, "CCSD(T)": 6.48}, {"member": "HfCl(NH2)3", "ωB97M-V": 8.81, "PBE0-D3(BJ)": 8.51, "r²SCAN-D4": 8.38, "B2GP-PLYP-D3(BJ)": 8.74, "CCSD(T)": 8.83}], "agreement": {"margin": 0.05, "all methods": {"on_each_member's_sign": {"agree": 4, "disagree": 0}, "on_each_pair's_order": {"agree": 5, "disagree": 0, "too_close_to_tell": 1}}, "PBE0-D3(BJ) against ωB97M-V": {"on_each_member's_sign": {"agree": 4, "disagree": 0}, "on_each_pair's_order": {"agree": 5, "disagree": 0, "too_close_to_tell": 1}, "mean_difference": -0.148, "mean_absolute_difference_as_percent_of_the_mean_size": 2.1, "mean_absolute_difference_in_changes_between_members_as_percent_of_their_mean_size": 15.5}, "r²SCAN-D4 against ωB97M-V": {"on_each_member's_sign": {"agree": 4, "disagree": 0}, "on_each_pair's_order": {"agree": 5, "disagree": 0, "too_close_to_tell": 1}, "mean_difference": -0.208, "mean_absolute_difference_as_percent_of_the_mean_size": 3.2, "mean_absolute_difference_in_changes_between_members_as_percent_of_their_mean_size": 22.1}, "B2GP-PLYP-D3(BJ) against ωB97M-V": {"on_each_member's_sign": {"agree": 4, "disagree": 0}, "on_each_pair's_order": {"agree": 5, "disagree": 0, "too_close_to_tell": 1}, "mean_difference": -0.05, "mean_absolute_difference_as_percent_of_the_mean_size": 0.7, "mean_absolute_difference_in_changes_between_members_as_percent_of_their_mean_size": 5.8}, "CCSD(T) against ωB97M-V": {"on_each_member's_sign": {"agree": 4, "disagree": 0}, "on_each_pair's_order": {"agree": 5, "disagree": 0, "too_close_to_tell": 1}, "mean_difference": 0.065, "mean_absolute_difference_as_percent_of_the_mean_size": 0.9, "mean_absolute_difference_in_changes_between_members_as_percent_of_their_mean_size": 3.3}}}, {"quantity": "the adiabatic electron affinity, in eV", "methods_and_checks": ["Single points in PySCF, in a triple-zeta basis with diffuse functions (quadruple zeta for CCSD(T)), on ωB97X-D3(BJ) structures, with a shared spin–orbit shift and, unless the value is vertical, zero-point energy. A member may never have been made. Each ion has the lowest form that any start reached. Other isomers weren't searched for, and may lie lower. The check that follows covers only the members that are marked as within it. On 36 measured adiabatic electron affinities of transition metals' compounds (mostly oxides and carbonyls, with only two halides), ωB97M-V is off by a mean of 0.20 eV (9.8%), which passes the limit of 12% that was set beforehand, as do its trends."], "members": [{"member": "HfCl", "note": "The spin–orbit shift, which is only rough for a transition metal's ions, is 0.14 eV for this value. In the reference determinant of B2GP-PLYP-D3(BJ), HfCl is a mixture of spins (⟨S²⟩ is 0.90, against 0.75 for a pure doublet), which makes B2GP-PLYP-D3(BJ) less sure.", "ωB97M-V": 0.33, "PBE0-D3(BJ)": 0.51, "r²SCAN-D4": 0.6, "B2GP-PLYP-D3(BJ)": 0.36, "CCSD(T)": 0.38}, {"member": "HfCl(NH2)", "ωB97M-V": 0.65, "PBE0-D3(BJ)": 0.7, "r²SCAN-D4": 0.7, "B2GP-PLYP-D3(BJ)": 0.69, "CCSD(T)": 0.67}, {"member": "HfCl(NH2)2", "ωB97M-V": 0.55, "PBE0-D3(BJ)": 0.47, "r²SCAN-D4": 0.39, "B2GP-PLYP-D3(BJ)": 0.64, "CCSD(T)": 0.75}, {"member": "HfCl(NH2)3", "note": "In ωB97M-V the anion lies above the neutral and a free electron, so it's at best metastable.", "ωB97M-V": -0.37, "PBE0-D3(BJ)": -0.37, "r²SCAN-D4": -0.33, "B2GP-PLYP-D3(BJ)": -0.36, "CCSD(T)": -0.23}], "agreement": {"margin": 0.05, "all methods": {"on_each_member's_sign": {"agree": 4, "disagree": 0}, "on_each_pair's_order": {"agree": 4, "disagree": 2}}, "PBE0-D3(BJ) against ωB97M-V": {"on_each_member's_sign": {"agree": 4, "disagree": 0}, "on_each_pair's_order": {"agree": 5, "disagree": 0, "too_close_to_tell": 1}, "mean_difference": 0.0375, "mean_absolute_difference_as_percent_of_the_mean_size": 16.3, "mean_absolute_difference_in_changes_between_members_as_percent_of_their_mean_size": 25.3}, "r²SCAN-D4 against ωB97M-V": {"on_each_member's_sign": {"agree": 4, "disagree": 0}, "on_each_pair's_order": {"agree": 5, "disagree": 1}, "mean_difference": 0.05, "mean_absolute_difference_as_percent_of_the_mean_size": 27.4, "mean_absolute_difference_in_changes_between_members_as_percent_of_their_mean_size": 39.6}, "B2GP-PLYP-D3(BJ) against ωB97M-V": {"on_each_member's_sign": {"agree": 4, "disagree": 0}, "on_each_pair's_order": {"agree": 5, "disagree": 0, "too_close_to_tell": 1}, "mean_difference": 0.0425, "mean_absolute_difference_as_percent_of_the_mean_size": 8.9, "mean_absolute_difference_in_changes_between_members_as_percent_of_their_mean_size": 7.6}, "CCSD(T) against ωB97M-V": {"on_each_member's_sign": {"agree": 4, "disagree": 0}, "on_each_pair's_order": {"agree": 5, "disagree": 1}, "mean_difference": 0.102, "mean_absolute_difference_as_percent_of_the_mean_size": 21.6, "mean_absolute_difference_in_changes_between_members_as_percent_of_their_mean_size": 19.2}}}, {"quantity": "the peak of the total cross section for ionisation by electrons, in Å²", "methods_and_checks": ["The binary-encounter-Bethe (BEB) model, on PySCF's Hartree–Fock orbitals with its threshold moved to DFT's ionisation energy, or on G₀W₀'s levels from ωB97X-D3(BJ). Both have core potentials beyond Ne. On 1 measured peak cross section of a transition metal's compound, BEB on Hartree–Fock's levels is off by 0.30 Å² (2.0%), but that is too few to judge."], "members": [{"member": "HfCl", "note": "In the reference determinant of B2GP-PLYP-D3(BJ), HfCl is a mixture of spins (⟨S²⟩ is 0.90, against 0.75 for a pure doublet), which makes B2GP-PLYP-D3(BJ) less sure.", "BEB on Hartree–Fock's levels": 9.36, "BEB on G₀W₀'s levels": 10.0}, {"member": "HfCl(NH2)", "BEB on Hartree–Fock's levels": 10.8, "BEB on G₀W₀'s levels": 12.1}, {"member": "HfCl(NH2)2", "BEB on Hartree–Fock's levels": 12.9, "BEB on G₀W₀'s levels": 14.5}, {"member": "HfCl(NH2)3", "BEB on Hartree–Fock's levels": 14.8, "BEB on G₀W₀'s levels": 16.9}], "agreement": {"BEB on G₀W₀'s levels against BEB on Hartree–Fock's levels": {"on_each_member's_sign": {"agree": 4, "disagree": 0}, "on_each_pair's_order": {"agree": 6, "disagree": 0}, "mean_difference": 1.41, "mean_absolute_difference_as_percent_of_the_mean_size": 11.8, "mean_absolute_difference_in_changes_between_members_as_percent_of_their_mean_size": 25.4}}}, {"quantity": "the mean static electronic polarisability, in Å³", "methods_and_checks": ["ωB97M-V without its VV10 term, in PySCF, with all electrons in x2c-TZVPPall and diffuse functions. The polarisability is the electronic part alone, from the dipole in small static fields. The check that follows covers only the members that are marked as within it. On 16 measured polarisabilities (of hydrides, halides, three metallocenes and OsO4), ωB97M-V is off by a mean of 0.31 Å³ (3.6%), which passes the limit of 6% that was set beforehand, as do its trends."], "members": [{"member": "HfCl", "note": "In the reference determinant of B2GP-PLYP-D3(BJ), HfCl is a mixture of spins (⟨S²⟩ is 0.90, against 0.75 for a pure doublet), which makes B2GP-PLYP-D3(BJ) less sure.", "ωB97M-V": 14.1}, {"member": "HfCl(NH2)", "ωB97M-V": 13.5}, {"member": "HfCl(NH2)2", "ωB97M-V": 12.3}, {"member": "HfCl(NH2)3", "ωB97M-V": 12.3}]}]}